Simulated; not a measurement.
{"formula": "WO3", "space_group": "P-1", "property": "point defect", "of": {"defect": "Nb on W's site", "site": ["W", "2i", 0.2488, 0.5244, 0.2167]}, "method": {"name": "r²SCAN supercell at one k-point, searched from several starting structures in PBEsol, relaxed in VASP, given its energies by single points in our DFT code, corrected for its size, and set against HSE06's band edges", "program": "VASP 6.6.1 for the supercells' structures, with our DFT code for their energies, our DFT code for the band edges and the permittivity, and pydefect 0.10.1 for the correction", "known_error": "Twenty-four acceptors' levels were 0.26 eV from measured ones on average, and mostly too deep; formation energies were 0.5 eV off for Schottky and Frenkel pairs, nearly all in halides, and a like calculation of neutral oxygen vacancies was 0.8 eV off. All those tests but the oxygen vacancies' had VASP's energies for the supercells, and not our DFT code's. The cells weren't relaxed again in our DFT code, which would usually change the energies only slightly."}, "notes": ["Where Nb has a partly filled d or f shell, its levels are less sure, since r²SCAN misplaces such a shell.", "Its structure at a charge of +1 isn't described here, and may differ by bonds that are broken or made. Only the nearest neighbours are listed, so longer bonds may be left out. In such a compound of W, HSE06's gap may be too wide as well as too narrow, and the levels' depths err with it. The edges' error also passes into the formation energies of charged states, and of those with a shallow or localised carrier.", "The remaining notes are on the crystal's structure and ground state.", "The gap in r²SCAN is typically 20 to 30% too narrow, by our tests."], "caution": "Some of these results are doubtful; see the notes after them.", "values": {"host_band_gap_eV": 2.97, "stable_charges": null, "transition_levels": [{"charges": "+2/+1", "above_valence_band_eV": null, "below_conduction_band_eV": null}, {"charges": "+1/-1", "above_valence_band_eV": null, "below_conduction_band_eV": null}], "formation_energy_with_fermi_level_at_valence_band_top_eV": {"+2": null, "+1": null, "-1": 2.64}, "formation_energy_with_fermi_level_in_mid_gap_eV": 1.15, "growth_for_these_energies": {"favours_the_defect": "most", "chemical_potentials_from_elements_at_0_K_eV": {"Nb": -7.38, "W": -5.95}, "in_equilibrium_with": ["O₂ gas at 1000 K and 1 bar", "solid Nb₁₂WO₃₃ from the Materials Project"]}, "unpaired_electrons": {"+2": null, "+1": 0, "-1": 0}}, "structure": {"cell": {"a": 7.361, "b": 7.525, "c": 7.734, "alpha": 89.02, "beta": 89.31, "gamma": 89.33}, "sites": [["W", "2i", 0.2429, 0.022, 0.284], ["W", "2i", 0.2488, 0.5244, 0.2167], ["W", "2i", 0.2514, 0.5292, 0.7192], ["W", "2i", 0.257, 0.0267, 0.7815], ["O", "2i", -0.0001, 0.9667, 0.2828], ["O", "2i", 0.0019, 0.4663, 0.7805], ["O", "2i", 0.2178, 0.5351, 0.4947], ["O", "2i", 0.2154, 0.0342, 1.0052], ["O", "2i", 0.2169, 0.2586, 0.276], ["O", "2i", 0.214, 0.7588, 0.7693], ["O", "2i", 0.2855, 0.7589, 0.2246], ["O", "2i", 0.2835, 0.2585, 0.731], ["O", "2i", 0.2823, 0.488, 0.9947], ["O", "2i", 0.2843, 0.9871, 0.5054], ["O", "2i", 0.4979, 0.4655, 0.282], ["O", "2i", 0.4996, 0.0331, 0.2153]], "relaxed_in": "r²SCAN", "starting_structure": "a measured one from the Crystallography Open Database"}, "ground_state": {"method": "r²SCAN", "program": "our DFT code", "energy_above_hull_meV_per_atom": 0, "magnetic_order": "none"}, "notes_on_the_results": {"notes": ["Charges from +3 to −1 were calculated, in a supercell of 64 atoms whose images lie 10.5 Å apart. There, at one mean-value k-point, away from Γ, VASP relaxed 16 defect structures with PBEsol, and then, with r²SCAN, the best at each charge that the defect held. A relaxation stops, often at its first step in the second functional, once it is predicted to gain under 4 meV more in the first or 8 meV in the second, and that gain is counted. One that runs out of steps may have up to 50 meV left. The size correction (after Kumagai and Oba) uses a static permittivity of 11 to 79 by axis. Of three sites it is on the one that is lowest at a charge of −1, by 0.00 and 0.03 eV in PBEsol. Its other charges were started only there, and on another site its levels may differ. Of the four sites that W has, only three were calculated.", "Aligned by the mean electrostatic potential, HSE06's valence-band top lies 0.68 eV below r²SCAN's, and its conduction-band bottom 0.29 eV above r²SCAN's, whose gap is 2.00 eV with the supercell's settings. These values leave out spin–orbit coupling, which narrows the ground state's gap by 0.05 eV. Unless it is said below, a deep level stays put while those edges move, so its depth changes by that edge's shift.", "The formation energies and levels are from single points in our DFT code with r²SCAN, at the same k-point, on the structures that VASP relaxed: the perfect cell's and the defect's at charges of +3, +2, +1, 0 and −1, and also as the trapped hole distorts it. The elements' energies are our DFT code's too, as the chemical potentials are. The structures, the spins and the orbitals that decide which states count are VASP's. So are r²SCAN's own gap and band edges above.", "At a charge of −1, it has 6 O at 1.84 to 2.24 Å, where W had 6 O at 1.76 to 2.16 Å. At a charge of +2, with one unpaired electron and 89% of the atoms' spin on two O, it has 6 O at 1.86 to 2.22 Å, where W had 5 O at 1.76 to 2.06 Å, and lies 0.6 Å off the site, and one O atom has moved 1.4 Å off its site.", "These further numbers aren't settled. A state at a charge of +3 isn't counted, since this method can't put a further, loosely held hole on the same footing as the trapped first one. The distortion that traps the hole costs 0.89 eV, so that its light would peak at 1.52 eV.", "The closed shell at a charge of +1 came out unstable beside a stable open one, from whose structure it wasn't started. So a lower form or spin of it may have been missed, and its energy and levels aren't settled.", "These numbers aren't settled, and are only for information. With the Fermi level at the valence-band top, the formation energy came out at 1.08 eV at a charge of +1.", "With the Fermi level at the valence-band top, the formation energy is 2.08 eV at a charge of 0. By these runs that charge is never stable.", "O₂ is taken as no richer than at 1000 K and 1 bar, and all else is at 0 K. With the Fermi level near enough to the valence-band top, or less than 0.33 eV below the conduction-band bottom, its energy is below zero, so it would form until it had pushed the Fermi level back.", "With two or more holes, this defect may have a lower structure than the search found, since two O atoms can then bond, and not every pair was tried. So the values that this is likeliest to change aren't given, and the others are for the structures that were found."]}, "run_times": {"this_property": ["Our DFT code, r²SCAN single point, 8 runs: from 15 s (64 atoms, 1 k-point, charged cell) to 57 s (64 atoms, 1 k-point, spin-polarised, charged cell) on 4 vCPUs (Intel Xeon), summing to 4.3 min.", "Our DFT code, HSE06 single point (32 atoms, 3×3×3 k-mesh): 2.1 min on 32 vCPUs (AMD EPYC).", "Our DFT code, r²SCAN single point with band energies (32 atoms, 48 k-points, bands at 4 k-points): 31 s on 16 vCPUs (Intel Xeon).", "Our DFT code, r²SCAN single point with band energies (32 atoms, 48 k-points, bands at 12 k-points): 3.9 min on 4 vCPUs (Intel Xeon).", "Our DFT code, r²SCAN DFPT Γ-point phonons, permittivity and Born charges with their ground state (32 atoms, 36 k-points, further k-points of its own for the field's response): 4.0 min on 16 vCPUs (AMD EPYC).", "pydefect, finite-size charge corrections, 31 runs: 2 to 4 s each on 4 vCPUs, summing to 77 s.", "Its runs, timed or not, include those on the perfect crystal, and any on an element, but not those behind its hull of competing phases."]}}